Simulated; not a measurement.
{"formula": "Sc5ZrPt6", "space_group": "Immm", "property": "orbital make-up of the electronic states", "method": {"name": "r²SCAN, with Löwdin's projections of the states", "program": "our DFT code", "known_error": "In our tests on 61 crystals, our DFT code and VASP agreed within 0.05 eV on a centre and 1 point on a share nine times in ten, but another choice of orbitals often changes a share by 10 to 60% of itself, and typically moves a centre by 0.1 eV, or by 0.3 for an early metal's d and 0.7 for a metal's p."}, "notes": ["Our DFT code projects the states on free atoms' orbitals, made orthogonal by Löwdin's method, and our own script averages over energy, so counts and shares are approximate.", "A shell's centre is the mean energy of the middle 80% of its filled states, over all its element's atoms, and its marks are the means around their 10% and 90% points. Its count includes its share of the bonds, so a formally empty shell has one too.", "Energies are from the Fermi level, and states are counted down to −12 eV, or −17 for Sc 3d and Zr 4d. A shell may have gaps between its marks, so its centre is a mean and needn't be a level. Weight in a distant band can pull a mark far out, and the centre too.", "Densities of states are of both spins, and are converged to about 5%, except beside narrow peaks and in dips. Those at the Fermi level are averaged over about 0.1 eV, so beside a steep edge they take in its tail.", "The rest of the states lies in shells that aren't named, such as most elements' outer s, or in no orbital, as between the atoms. Most metals' empty p shells aren't projected on, so their neighbours' counts and shares take in part of that weight.", "The d shell of Sc is wide enough to take in part of the neighbours' states, so its weight in the filled states and at the Fermi level can be too high.", "These states are calculated without spin–orbit coupling, which would split Pt 5d."], "structure": {"cell": {"a": 4.656, "b": 6.626, "c": 13.965}, "sites": [["Sc", "2a", 0, 0, 0], ["Sc", "4i", 0, 0, 0.3298], ["Sc", "4j", 0.5, 0, 0.166], ["Zr", "2d", 0.5, 0, 0.5], ["Pt", "4h", 0, 0.242, 0.5], ["Pt", "8l", 0, 0.2514, 0.1642]], "relaxed_in": "r²SCAN", "starting_structure": "a calculated one from the Alexandria database"}, "values": {"filled_shells": {"Sc 3d": {"electrons_per_atom": 1.8, "centre_eV": -3.09, "lower_mark_eV": -5.3, "upper_mark_eV": -0.4}, "Zr 4d": {"electrons_per_atom": 3.0, "centre_eV": -3.46, "lower_mark_eV": -5.6, "upper_mark_eV": -0.4}, "Pt 5d": {"electrons_per_atom": 9.0, "centre_eV": -3.89, "lower_mark_eV": -5.1, "upper_mark_eV": -2.3}}, "states_at_the_fermi_level_per_eV_per_atom": 0.67, "mean_states_per_eV_per_atom_in_ranges_from_the_fermi_level": {"−1.5 to 0 eV": 0.45, "−0.3 to 0 eV": 0.53, "0 to 0.3 eV": 0.75, "0 to 1.5 eV": 1.15}, "shares_at_the_fermi_level_percent": {"Sc 3d": 41, "Pt 5d": 21, "Zr 4d": 11, "the rest": 27}, "states_at_the_fermi_level_per_eV_per_atom_of_its_element": {"Sc 3d": 0.66, "Zr 4d": 0.92, "Pt 5d": 0.28}}, "ground_state": {"method": "r²SCAN", "program": "our DFT code", "energy_above_hull_meV_per_atom": 52, "magnetic_order": "none"}, "notes_on_the_results": {"notes": ["Within 1.5 eV of the Fermi level the density of states, per eV and atom and averaged over about 0.1 eV, is highest (1.66) at +1.45 eV. Within 1.5 eV of the Fermi level it is lowest (0.34) at −1.30 eV."]}, "run_times": {"this_property": ["Our DFT code, r²SCAN single point with density of states (12 atoms, 8×8×8 k-mesh, 15×15×15 k-mesh for the density of states): 80 s on 16 vCPUs (Intel Xeon)."]}}